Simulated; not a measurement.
{"formula": "KNbSi2O7", "space_group": "P4bm", "property": "piezoelectric response", "method": {"name": "r²SCAN, from the Berry phases and stresses of strained cells, the Born charges and the vibrations at Γ, at 0 K", "program": "dft", "known_error": "In our tests of r²SCAN on three crystals like wurtzite, d₃₃ was 2 to 20% from the measured one, and a soft crystal's coefficients, or those whose electrons' and atoms' parts largely cancel, can be much further off."}, "notes": ["The coefficients are the independent ones of one domain, in Voigt's notation, with x along a and y in the plane of a and b. e is for a held strain, and d for a free crystal. Both change sign in the inverted crystal.", "The remaining notes are on the crystal's structure and ground state.", "In a wide-gap oxide of Ti, V, Nb, Ta, Mo or W, the gap in r²SCAN is typically 0 to 15% below the measured edge of absorption, by our tests."], "values": {"largest_longitudinal_e_C_per_m2": 1.3, "largest_longitudinal_d_pC_per_N": 13.0, "largest_shear_d_pC_per_N": 11.2, "size_of_hydrostatic_d_pC_per_N": 9.6, "largest_longitudinal_g_mV_m_per_N": 166, "largest_thickness_coupling_k2_percent": 19.4, "largest_shear_thickness_coupling_k2_percent": 9.9, "largest_clamped_film_e31f_C_per_m2": 0.6, "largest_harvesting_figure_GPa": 4.7, "e_C_per_m2": {"e15": -0.05, "e31": 0.02, "e33": -1.3}, "d_pC_per_N": {"d15": -1.0, "d31": 1.7, "d33": -13.0}, "elastic_constants_GPa": {"C11": 268, "C12": 123, "C13": 50.7, "C33": 113, "C44": 46.1, "C66": 75.7}}, "structure": {"cell": {"a": 8.78, "c": 8.119}, "sites": [["K", "4c", 0.1787, 0.6787, 0], ["Nb", "2a", 0, 0, 0.2254], ["Nb", "2a", 0, 0, 0.7291], ["Si", "4c", 0.3765, 0.8765, 0.3087], ["Si", "4c", 0.3763, 0.8763, 0.7025], ["O", "2a", 0, 0, 0.0058], ["O", "2a", 0, 0, 0.5096], ["O", "2b", 0.5, 0, 0.2362], ["O", "2b", 0.5, 0, 0.7749], ["O", "4c", 0.3814, 0.8814, 0.5056], ["O", "8d", 0.0767, 0.212, 0.2392], ["O", "8d", 0.0762, 0.2114, 0.7715]], "relaxed_in": "r²SCAN", "starting_structure": "a measured one from the Crystallography Open Database"}, "ground_state": {"method": "r²SCAN", "program": "dft", "energy_above_hull_meV_per_atom": 0, "magnetic_order": "none"}, "notes_on_the_results": {"notes": ["The longitudinal e is largest in size along c, at −1.30 C/m². Of that, +0.08 comes from the electrons with the atoms held, and −1.38 from the atoms' shifts, to which the vibration at 713 cm⁻¹ (87% O, by kinetic energy) gives −0.88.", "A plate's most nearly longitudinal thickness vibration has a coupling k² of up to 19.4%, with the plate's normal along c. Along it, the static permittivity with the cell held is 7.0, and the stiffness against stretching is 113 GPa. A shear thickness vibration's k² is up to 9.9%, with the normal along (x, y, z) = (0.39, 0.39, 0.83). Its motion is along (x, y, z) = (−0.47, −0.47, 0.75), with an e of 0.68 C/m² in size and a stiffness at zero field of 58.2 GPa. The static permittivity along that normal is 8.0.", "In a film that its substrate holds in the plane, the transverse coefficient e₃₁,f, which is the charge on its faces for a stretch in the plane, is up to 0.60 C/m² in size, with the film's normal along c. With that normal, e₃₁,f is +0.60 C/m² for any stretch in the plane. Of the +0.60, −0.14 comes from the electrons with the atoms held, and +0.74 from the atoms' shifts. The harvesting figure e₃₁,f²/ε is up to 4.7 GPa, with the normal along c, where the film's relative permittivity is 8.7.", "In size, the largest longitudinal d is 13.0 pC/N, along c. The largest voltage coefficient g of a plate with electrodes on its faces, which is d over the free crystal's permittivity, both along its normal, is 166 mV m/N, along c. The largest shear coefficient of any cut is 11.2 pC/N in size, with the field along any direction 36° from c, and the shear in a plane that contains the field. The hydrostatic coefficient, which is the polarisation that an equal pressure on all sides gives, is 9.6 pC/N in size. For a field along the polar axis, in whichever sense gives the larger result, the least of the three principal strain coefficients is −1.7 pC/N."]}, "run_times": {"this_property": ["r²SCAN DFPT Γ-point phonons, permittivity and Born charges with their ground state (44 atoms, 3×3×3 k-mesh, further k-points of its own for the field's response): 4.0 min on 16 vCPUs (Intel Xeon).", "r²SCAN single point with Berry-phase polarisation, 3 runs (44 atoms, 3×3×3 k-mesh): 46 to 64 s each on 4 vCPUs (Intel Xeon), summing to 2.9 min.", "r²SCAN single point with Berry-phase polarisation, 2 runs (44 atoms, 3×3×3 k-mesh): 23 to 26 s each on 16 vCPUs (Intel Xeon).", "Together these used 89 vCPU-minutes."]}}